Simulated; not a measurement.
{"material": "Sm on CdSe(0001)", "family": "semiconductors under one contact", "design": {"semiconductor": "CdSe", "face": "(0001)", "contact": "Sm"}, "name": "Sm on CdSe(0001)", "semiconductor": "CdSe", "semiconductor_face": "(0001)", "contact": "Sm", "contact_structure": "double hcp", "contact_space_group": "P6_3/mmc", "spin": "none, so any magnetic order is left out", "terminating_element": null, "segregated_element": null, "method": "Periodic cells of alternating semiconductor and contact, each with two interfaces and its own orientation of the contact, which takes the strain. The learned potential PET-MAD chose each cell's endings and arrangement. Our DFT code then relaxed all but the semiconductor's middle in r²SCAN (PAW, 480 eV). A barrier joins r²SCAN's Fermi level to the bulk's HSE06 band edges through the electrostatic potential in that middle, with spin–orbit coupling in the valence edge. It is the named face's, and the interface energy is the mean of that face's and the opposite one's. The interface energy is against the bulk semiconductor and the strained contact, whose strain energy is the learned potential's, at the chemical potentials given, which are in the middle of any range that is left free, and against the pure element for any added atoms. That with no reservoir has each cell at the potentials that favour it least, of those that the two crystals allow. A relaxation has settled once its forces are under 0.12 eV/Å and the next step promises under 0.03 eV, or once they are under 0.35 eV/Å and two steps have gained under 0.03 eV.", "check_against_measurements": {"summary": "The calculated electron barriers were compared with 84 published values, for cleanly laid metals and a few silicides on 16 semiconductors, and their difference between two semiconductors under one contact was 0.42 eV off (root mean square), or 0.38 eV without two partly finished cases. Diamond, SiC, GaN and ZnO were then set aside, as their barriers had been 0.6 to 1.2 eV off in separate checks of changing the contact, and on the other eleven it was 0.30 eV off, against 0.58 eV for predicting none, with barriers that were 0.16 eV too low on average, and nearly 0.4 eV on ZnS, ZnTe and CdTe. The difference between two contacts on one III–V crystal was worse than predicting none, and so was that between two nitrides or other such compounds on Si or Ge. On Ge, counting a later comparison, six of the seven contacts that were calculated under 0.35 eV measure 0.49 to 0.60. The ordered alloys, InAs, GaSb, AlSb, AlP, BP, BAs, BeTe, CdSe, the polar faces of CdS, compound contacts on any of these but Si and Ge, hole barriers, interface energies and the effect of changing the face are unchecked.", "properties": {"electron barrier": {"bar": "missed, with an error in a change of 0.42 eV, against a bar of 0.40 and 1.50 for predicting no change, once two partly finished cases are counted", "least_change_taken_as_resolved": "0.45 eV"}}, "failed": {"a barrier's change between two contacts on one III–V crystal": "an error in a change of 0.22 eV, against a bar of 0.40 and 0.17 for predicting no change", "a barrier's change between two nitrides or other such compounds on Si or Ge": "an error in a change of 0.36 eV, against a bar of 0.40 and 0.26 for predicting no change"}}, "known_limit": "Where our DFT code holds a lanthanide's 4f shell in the core, it uses pslibrary's PAW files with an added f projector. That projector was set by agreement with VASP, so a repeat in VASP isn't wholly independent.", "notes": ["on this polar face the barrier is rough, as the potential's slope in the semiconductor's middle is followed in a straight line to the face", "the 4f electrons of Sm are held in the core, as for a trivalent atom", "every interface is clean and at 0 K; the search lets the outer 3 to 4 Å of each crystal mix, which for a reactive metal can take up most or all of the contact, as that may be only 11 Å thick", "the search is short and can miss the lowest arrangement, and the barriers have no image lowering or band bending", "the k-mesh is shifted to leave out the zone's centre, so states at a band's very edge aren't sampled; a negative barrier means that the Fermi level lies in the band, and its size is rough", "VASP supplied the band edges' small steps from the k-mesh to the true extrema, and the spin–orbit shift", "the learned potential was given Y in place of Sm", "the search could add or remove outer atoms, so the element that meets the contact needn't be the one that usually ends this face"], "caution": "Some of these results are doubtful; see the notes after them.", "electron_barrier_eV": -0.14, "hole_barrier_eV": 1.55, "hse06_band_gap_eV": 1.41, "interface_energy_J_per_m2": -2.68, "interface_energy_with_no_reservoir_J_per_m2": -2.05, "values_are": "means over the cells", "cells_without_a_result": 0, "barrier_standard_error_eV": 0.14, "barrier_standard_error_is": "from the 0.14 eV by which such a contact's cells usually scatter", "chemical_potentials_against_the_elements_eV": {"Cd": -0.76, "Se": -0.76, "Sm": 0.0}, "cells": [{"contact_face": "(0001)", "contact_strains_percent": [3.1, 3.1], "area_angstrom2": 49.1, "formula": "Cd21Se26Sm21", "electron_barrier_eV": -0.14, "hole_barrier_eV": 1.55, "interface_energy_J_per_m2": -2.68, "rough_electron_barrier_at_the_opposite_face_eV": -0.24, "depth_of_the_deepest_atom_whose_bonding_differs_from_the_bulks_angstrom": 4.3, "k_mesh": [4, 4, 1], "largest_force_eV_per_angstrom": 0.07, "relaxation_settled": true, "thickest_mixed_layer_angstrom": 2.0, "contact_atoms": 21, "contact_atoms_over_3.6_angstrom_from_the_semiconductors": 8, "structure_from_the_learned_potential": {"lattice_angstrom": [[0.0, 7.528, 0.0], [-6.519, -3.764, 0.0], [2.711, 3.239, 41.486]], "species": ["Sm", "Sm", "Sm", "Sm", "Se", "Se", "Se", "Sm", "Sm", "Sm", "Se", "Cd", "Cd", "Cd", "Se", "Se", "Se", "Cd", "Cd", "Cd", "Se", "Se", "Se", "Cd", "Cd", "Cd", "Se", "Se", "Se", "Cd", "Cd", "Cd", "Se", "Se", "Se", "Cd", "Cd", "Cd", "Se", "Se", "Se", "Cd", "Cd", "Cd", "Se", "Se", "Se", "Cd", "Cd", "Cd", "Sm", "Sm", "Se", "Se", "Se", "Se", "Sm", "Sm", "Sm", "Sm", "Sm", "Sm", "Sm", "Sm", "Sm", "Sm", "Sm", "Sm"], "cartesian_positions_angstrom": [[-5.285, -0.584, -18.125], [-2.018, 1.322, -17.81], [-5.304, 3.217, -17.783], [-1.904, 4.994, -17.658], [-3.25, -0.588, -16.083], [-6.318, -2.035, -15.828], [-3.347, 2.819, -15.648], [-5.517, 0.896, -14.92], [-3.952, 5.039, -14.131], [-1.679, 0.659, -14.083], [-1.212, 5.457, -13.376], [-4.225, 0.088, -12.058], [-5.84, -3.25, -11.785], [-2.042, 2.584, -11.693], [-4.39, 0.03, -9.38], [-2.191, 3.79, -9.323], [-6.518, 3.774, -9.267], [-6.548, -1.23, -8.387], [-2.225, 6.318, -8.425], [-4.333, 2.52, -8.387], [-6.519, -1.255, -5.757], [-2.173, 6.273, -5.757], [-4.346, 2.509, -5.757], [-4.346, 0.0, -4.877], [0.0, 0.0, -4.877], [-2.173, 3.764, -4.877], [-4.346, 0.0, -2.212], [0.0, 0.0, -2.212], [-2.173, 3.764, -2.212], [-6.519, -1.255, -1.332], [-2.173, 6.273, -1.332], [-4.346, 2.509, -1.332], [-6.519, -1.255, 1.332], [-2.173, 6.273, 1.332], [-4.346, 2.509, 1.332], [-4.346, 0.0, 2.212], [0.0, 0.0, 2.212], [-2.173, 3.764, 2.212], [-4.346, 0.0, 4.877], [0.0, 0.0, 4.877], [-2.173, 3.764, 4.877], [-6.519, -1.255, 5.757], [-2.173, 6.273, 5.757], [-4.346, 2.509, 5.757], [-6.412, -1.326, 8.438], [-2.181, 6.295, 8.463], [-4.357, 2.478, 8.46], [-2.104, 3.724, 8.657], [-6.456, -3.775, 9.59], [-4.336, -0.069, 9.61], [-5.227, 1.889, 11.839], [-2.06, -0.157, 11.829], [-2.732, 2.323, 12.944], [-1.184, 5.013, 12.966], [-6.086, -3.286, 13.111], [-4.502, -0.562, 13.173], [-3.63, 4.616, 14.484], [-0.381, 2.742, 14.592], [-0.394, 6.478, 15.282], [-3.574, 0.946, 15.301], [-1.515, 4.514, 17.811], [-4.744, 2.746, 17.932], [-1.438, 0.836, 17.952], [-4.756, -1.112, 17.79], [-3.675, 4.62, 20.727], [-0.401, 6.465, 20.854], [-3.698, 0.768, 20.688], [-0.329, 2.67, 20.72]]}, "structure_relaxed_in_r2scan": {"lattice_angstrom": [[0.0, 7.528, 0.0], [-6.519, -3.764, 0.0], [2.651, 3.235, 41.86]], "species": ["Sm", "Sm", "Sm", "Sm", "Se", "Se", "Se", "Sm", "Sm", "Sm", "Se", "Cd", "Cd", "Cd", "Se", "Se", "Se", "Cd", "Cd", "Cd", "Se", "Se", "Se", "Cd", "Cd", "Cd", "Se", "Se", "Se", "Cd", "Cd", "Cd", "Se", "Se", "Se", "Cd", "Cd", "Cd", "Se", "Se", "Se", "Cd", "Cd", "Cd", "Se", "Se", "Se", "Cd", "Cd", "Cd", "Sm", "Sm", "Se", "Se", "Se", "Se", "Sm", "Sm", "Sm", "Sm", "Sm", "Sm", "Sm", "Sm", "Sm", "Sm", "Sm", "Sm"], "cartesian_positions_angstrom": [[-5.254, -0.594, -18.249], [-2.033, 1.255, -17.966], [-5.274, 3.188, -17.909], [-1.943, 4.963, -17.91], [-3.171, -0.671, -16.114], [-6.275, -2.07, -15.903], [-3.285, 2.754, -15.716], [-5.473, 0.92, -14.904], [-3.888, 4.944, -14.098], [-1.646, 0.66, -14.079], [-1.148, 5.406, -13.276], [-4.255, 0.137, -12.039], [-5.977, -3.098, -11.755], [-2.226, 2.608, -11.707], [-4.392, 0.044, -9.364], [-2.19, 3.805, -9.304], [-6.517, 3.789, -9.225], [-6.557, -1.213, -8.394], [-2.228, 6.331, -8.433], [-4.332, 2.537, -8.393], [-6.519, -1.255, -5.757], [-2.173, 6.273, -5.757], [-4.346, 2.509, -5.757], [-4.346, 0.0, -4.877], [0.0, 0.0, -4.877], [-2.173, 3.764, -4.877], [-4.346, 0.0, -2.212], [0.0, 0.0, -2.212], [-2.173, 3.764, -2.212], [-6.519, -1.255, -1.332], [-2.173, 6.273, -1.332], [-4.346, 2.509, -1.332], [-6.519, -1.255, 1.332], [-2.173, 6.273, 1.332], [-4.346, 2.509, 1.332], [-4.346, 0.0, 2.212], [0.0, 0.0, 2.212], [-2.173, 3.764, 2.212], [-4.346, 0.0, 4.877], [0.0, 0.0, 4.877], [-2.173, 3.764, 4.877], [-6.519, -1.255, 5.757], [-2.173, 6.273, 5.757], [-4.346, 2.509, 5.757], [-6.409, -1.347, 8.408], [-2.142, 6.27, 8.408], [-4.333, 2.443, 8.41], [-2.107, 3.711, 8.556], [-6.408, -3.79, 9.549], [-4.307, -0.126, 9.557], [-5.262, 1.818, 11.836], [-2.051, -0.144, 11.828], [-2.786, 2.304, 13.096], [-1.225, 5.008, 13.083], [-6.085, -3.325, 13.21], [-4.505, -0.6, 13.23], [-3.647, 4.622, 14.68], [-0.382, 2.742, 14.726], [-0.396, 6.465, 15.433], [-3.616, 0.89, 15.458], [-1.447, 4.615, 18.078], [-4.679, 2.877, 18.11], [-1.376, 0.913, 18.114], [-4.708, -1.022, 18.018], [-3.677, 4.681, 20.929], [-0.385, 6.499, 21.041], [-3.68, 0.848, 20.85], [-0.349, 2.681, 20.936]]}}], "notes_on_the_results": {"notes": ["in cell 1 the two interfaces together are rich in the semiconductor's anions, as the search could choose among a face's endings and add atoms; a real contact with fewer to draw on could have another barrier", "at electron barriers under 0.16 eV the Fermi level is inside r²SCAN's own conduction band, whose electrons may hold the barrier up", "in its cell the two crystals have mixed, so the interface isn't abrupt: the barrier there is that of the mixed layer found, and not of the contact's own crystal and face, and the interface energy includes the heat of that reaction, as far as this thin cell and short search let it go", "the search could add or remove atoms at the chemical potentials given, as if from a reservoir, and the interface energy includes what that gained; had the two crystals been their only source, with pure elements left over, the same cells would give −2.05 J/m², or less if those elements reacted in turn", "the calculated gap is 0.2 to 0.4 eV narrower than the measured one"]}, "run_times": ["structure search with the learned potential PET-MAD (68 atoms): 533 s on 16 vCPUs (AMD EPYC).", "r²SCAN relaxation in our DFT code (68 atoms): 80 s on 16 vCPUs (AMD EPYC).", "r²SCAN single point in our DFT code (68 atoms): 493 s on 16 vCPUs (AMD EPYC)."]}